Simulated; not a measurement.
{"formula": "AgHg3Cl8", "space_group": "P-1", "property": "altermagnetism and spin splitting", "method": {"name": "r²SCAN+rVV10", "program": "dft", "known_error": "Its classing of a given order agreed with a second analysis for all 137 antiferromagnets in our tests, so it is as sure as the calculated order and structure."}, "notes": ["In the calculated order, spins are opposed in all of the Ag–Ag pairs at 7.09 Å and in none at 7.39 Å. The real crystal's pattern can be another.", "The values leave out spin–orbit coupling.", "The remaining notes are on the crystal's structure and ground state.", "Without a U, the gap in r²SCAN+rVV10 of a compound with moments on an open d shell can be several times too narrow.", "r²SCAN+rVV10 can choose the wrong magnetic order, or give one to a crystal that really has none."], "values": {"is_altermagnet": false, "largest_spin_moment_within_a_sphere_μB": 0.37}, "structure": {"cell": {"a": 7.09, "b": 7.588, "c": 7.389, "alpha": 119.84, "beta": 109.33, "gamma": 95.06}, "sites": [["Ag", "1a", 0, 0, 0], ["Hg", "1c", 0, 0.5, 0], ["Hg", "1f", 0.5, 0, 0.5], ["Hg", "1h", 0.5, 0.5, 0.5], ["Cl", "2i", 0.2434, 0.785, -0.0073], ["Cl", "2i", 0.2337, 0.2498, -0.0152], ["Cl", "2i", 0.2297, 0.7737, 0.4856], ["Cl", "2i", 0.2542, 0.2894, 0.5213]], "relaxed_in": "r²SCAN+rVV10", "starting_structure": "a calculated one from the Alexandria database"}, "ground_state": {"method": "r²SCAN+rVV10", "program": "dft", "energy_above_hull_meV_per_atom": 18, "magnetic_order": "antiferromagnetic"}, "notes_on_the_results": {"notes": ["It isn't an altermagnet, since a translation takes one spin's atoms to the other's, which makes the two spins' bands the same at every k-point. None of the orders that were searched is one."]}}